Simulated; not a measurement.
{"formula": "FeSbTe", "space_group": "P2_1/c", "property": "Bader charges", "method": {"name": "r²SCAN, with Bader's analysis of the density", "program": "our DFT code", "known_error": "In our tests on over 100 crystals, our DFT code's and VASP's mean charges of an element differed by 0.01 e in the median, and by about 0.3 e at most, in perchlorates, where our DFT code's match a calculation with all the electrons."}, "notes": ["A Bader charge is not an oxidation state: in a salt it's usually smaller, and in an alloy it also counts how the atoms share the space.", "Our own script averages the atoms' charges, and gives any maximum of the density on a bond between two like atoms of a non-metal or metalloid to those atoms.", "Electrons between the atoms, as in an electride, count as an atom's unless the density has a maximum there.", "The values leave out spin–orbit coupling.", "The remaining notes are on the crystal's structure and ground state.", "A non-collinear magnetic order, of which none was calculated, may be lower.", "r²SCAN can give a metal moments that are too large, or that the real one lacks, and can choose the wrong order."], "structure": {"cell": {"a": 6.573, "b": 6.41, "c": 6.565, "beta": 112.06}, "sites": [["Fe", "4e", 0.2474, 0.0008, 0.2469], ["Sb", "4e", 0.3581, 0.1459, 0.6417], ["Te", "4e", 0.1496, 0.6373, 0.3484]], "relaxed_in": "r²SCAN", "starting_structure": "a calculated one from the Materials Project"}, "values": {"mean_charges_e": {"Fe": 0.19, "Sb": 0.11, "Te": -0.3}, "mean_basin_volumes_Å3": {"Fe": 12.8, "Sb": 24.4, "Te": 26.9}}, "ground_state": {"method": "r²SCAN", "program": "our DFT code", "energy_above_hull_meV_per_atom": 82, "magnetic_order": "antiferromagnetic"}, "run_times": {"this_property": ["Our DFT code, r²SCAN single point with Bader charges (12 atoms, 352 k-points, spin-polarised): 94 s on 16 vCPUs (AMD EPYC)."]}}